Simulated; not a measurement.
{"series": "Ta(CH3)3Cl2*, on the clean faces of conductors", "what_changes": "the face", "about": "These values are gathered from the members' own records, and the series may have further members that aren't given here. A pair of members is compared in the methods that have both. The methods disagree on it if two put it in opposite orders, each by more than any stated margin, and it's otherwise too close to tell if one is within that margin. Signs are counted likewise. A percentage is null where the mean size is within the margin. Agreement between methods doesn't show that they're right.", "quantities": [{"quantity": "the energy of Ta(CH3)3Cl2(g) → Ta(CH3)3Cl2*, in eV", "methods_and_checks": ["Plane-wave PAW DFT. rev-vdW-DF2 made the structures and vibrations, from starts that learned potentials proposed, and r²SCAN+rVV10, optB88-vdW and RPBE are single points on those structures. optB88-vdW is close kin to rev-vdW-DF2, so their agreement shows little, and RPBE has no dispersion, so it binds large fragments too weakly. A star marks what is adsorbed. Each fragment is alone in its cell on a clean face, where a film that grows is crowded and rough. Energies are electronic, with no zero-point energy unless they say so. Against 9 binding energies of H, O and small molecules on Ru, Rh and Ir, derived from measurements, the mean absolute error was 0.33 eV (29% of the mean size) in rev-vdW-DF2, 0.49 (43%) in r²SCAN+rVV10, 0.33 (29%) in optB88-vdW and 0.29 (25%) in RPBE. In rev-vdW-DF2, all of them were too strong. RPBE's error is mostly that of NH₃ and two alkanes, which it binds too weakly or not at all. In rev-vdW-DF2, 7 differences between them of over 0.2 eV (0.61 on average) were 25% off, and 100% had the right sign. So rev-vdW-DF2 missed our pass mark (0.2 eV and 25%, with differences under 50% off and 85% right in sign). Trends between faces are barely tested. No measured case had a halogen, a precursor or a large ligand, or was on Mo or a compound. In all 26 whole reactions that were checked against tabulated enthalpies (of metal halides, carbonyls and RuO₄), all four methods put the way from the gaseous precursor to the film too far uphill, by a mean 1.6 to 1.9 eV a molecule (47% to 57% of the mean size). Their spread doesn't show this error, and how it's shared among the steps is unknown."], "members": [{"member": "Al₃Ta(110)", "rev-vdW-DF2": -0.57, "r²SCAN+rVV10": -0.56, "optB88-vdW": -0.66, "RPBE": 0.19}, {"member": "TaSi₂(10-12)", "rev-vdW-DF2": -1.25, "r²SCAN+rVV10": -1.26, "optB88-vdW": -1.09, "RPBE": 0.88}, {"member": "ε-TaN(10-11)", "note": "In DFT 1 of its 5 starts didn't stay whole, and the lowest of those became Ta(CH3)3Cl* + Cl*, so this minimum may be a high and short-lived one, whose energy is no guide to how strongly the face binds it.", "rev-vdW-DF2": -3.46, "r²SCAN+rVV10": -3.8, "optB88-vdW": -3.51, "RPBE": -1.54}], "agreement": {"margin": 0.05, "all methods but RPBE": {"on_each_member's_sign": {"agree": 3, "disagree": 0}, "on_each_pair's_order": {"agree": 3, "disagree": 0}}, "all methods": {"on_each_member's_sign": {"agree": 1, "disagree": 2}, "on_each_pair's_order": {"agree": 2, "disagree": 1}}, "r²SCAN+rVV10 against rev-vdW-DF2": {"on_each_member's_sign": {"agree": 3, "disagree": 0}, "on_each_pair's_order": {"agree": 3, "disagree": 0}, "mean_difference": -0.113, "mean_absolute_difference_as_percent_of_the_mean_size": 6.8, "mean_absolute_difference_in_changes_between_members_as_percent_of_their_mean_size": 12.1}, "optB88-vdW against rev-vdW-DF2": {"on_each_member's_sign": {"agree": 3, "disagree": 0}, "on_each_pair's_order": {"agree": 3, "disagree": 0}, "mean_difference": 0.00667, "mean_absolute_difference_as_percent_of_the_mean_size": 5.7, "mean_absolute_difference_in_changes_between_members_as_percent_of_their_mean_size": 8.7}, "RPBE against rev-vdW-DF2": {"on_each_member's_sign": {"agree": 1, "disagree": 2}, "on_each_pair's_order": {"agree": 2, "disagree": 1}, "mean_difference": 1.6, "mean_absolute_difference_as_percent_of_the_mean_size": 91.1, "mean_absolute_difference_in_changes_between_members_as_percent_of_their_mean_size": 47.4}}}]}